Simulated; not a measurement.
{"formula": "In9SnTe6", "space_group": "I4/m", "property": "relaxed structure and formation energy", "method": {"name": "r²SCAN+rVV10", "program": "dft"}, "notes": ["A learned potential took the relaxation's first steps, and DFT finished it. No distortion of lower symmetry was looked for, except any that an order of spins or orbitals brings, so the crystal may be unstable against one.", "The values with spin–orbit coupling rest on a further run, with no atom moved. All the others leave it out.", "The hull is built from a list of measured and predicted phases of these elements, in the same method. Most of those were relaxed by a learned potential and then loosely by DFT, which in a few left the potential's cell as it was.", "The states at the Fermi level are averaged over about 0.1 eV.", "A label such as In1 counts that element's sites, in the structure's order.", "The formation energy is relative to fcc In, grey Sn and trigonal Te.", "Our list of phases has no other structure of this formula, so none was compared."], "structure": {"cell": {"a": 8.759, "c": 12.499}, "sites": [["In", "2a", 0, 0, 0], ["In", "16i", 0.1199, 0.3292, 0.333], ["Sn", "2b", 0, 0, 0.5], ["Te", "4e", 0, 0, 0.2529], ["Te", "8h", 0.1693, 0.3411, 0]], "relaxed_in": "r²SCAN+rVV10", "before_relaxation": {"source": "a calculated one, made by putting other elements into a structure from the Materials Project or the Crystallography Open Database and relaxing it with the learned potential PET-OMat", "space_group": "I4/m", "cell": {"a": 8.782, "c": 13.015}, "sites": [["In", "2a", 0, 0, 0], ["In", "16i", 0.1306, 0.3362, 0.337], ["Sn", "2b", 0, 0, 0.5], ["Te", "4e", 0, 0, 0.2572], ["Te", "8h", 0.1681, 0.3446, 0]]}}, "values": {"formation_energy_eV_per_atom": -0.239, "energy_above_hull_meV_per_atom": 91, "cohesive_energy_eV_per_atom": 2.88, "band_gap_eV": 0.0, "states_at_fermi_level_per_eV_per_atom": 0.28, "unenhanced_sommerfeld_coefficient_mJ_per_K2_per_mol_of_atoms": 0.66, "density_g_per_cm3": 6.64, "volume_Å3_per_atom": 29.97, "magnetic_order": "none", "formation_energy_with_spin_orbit_eV_per_atom": -0.232, "band_gap_with_spin_orbit_eV": 0.0, "states_at_fermi_level_with_spin_orbit_per_eV_per_atom": 0.29, "dimensions_of_bonding": 3, "is_polar": false, "nearest_neighbours_Å": {"Sn–Te": 3.09, "In–Te": 3.16}, "neighbours": {"In1": "6 Te (2 at 3.16 and 4 at 3.34 Å) [InTe₆ octahedron]", "In2": "4 Te (3 at 3.16 to 3.23 and 1 at 3.65 Å) and 4 In (2 at 3.31, 1 at 3.38 and 1 at 3.66 Å) [1 more Te at 3.80 Å]", "Sn": "6 Te (2 at 3.09 and 4 at 3.21 Å) [SnTe₆ octahedron]", "Te1": "1 Sn at 3.09 Å and 5 In (1 at 3.16 and 4 at 3.23 Å)", "Te2": "7 In at 3.16 to 3.65 Å and 1 Sn at 3.21 Å"}, "shortest_distances_of_other_pairs_Å": {"In–Sn": 3.71}, "lowest_mixture_of_other_formulas": [{"formula": "In4Te3", "space_group": "Pnnm", "share_of_atoms": 0.875, "formation_energy_eV_per_atom": -0.377, "structure_is_from": "the Materials Project"}, {"formula": "In", "share_of_atoms": 0.062}, {"formula": "Sn", "share_of_atoms": 0.062}], "energy_above_that_mixture_meV_per_atom": 91}, "notes_on_the_results": {"notes": ["Through its 6 Te, In1 shares edges with 8 In, and corners with 16 In (In–Te–In 108 to 133°) and 6 Sn. Through its 4 Te, In2 shares faces with 1 In and 1 Sn, edges with 5 In, and corners with 9 In (In–Te–In 98 to 154°) and 1 Sn. Through its 6 Te, Sn shares faces with 8 In, and corners with 14 In.", "No moments survive from a start with parallel spins."], "on_the_method": {"known_error": "On compounds with a large volume per atom in our tests, it missed measured formation enthalpies by 0.06 eV per atom and volumes by 1.7% on average. Its competing phases and elements may have used any of our builds. Put on one zero, their energies agreed within 0.13 meV per atom in nine of ten, but about one magnetic run in fifty ended in another state."}}, "run_times": {"relaxation_and_ground_state": ["The learned potential PET-MAD, first guess at the structure, which DFT may not use (16 atoms): 14 s on 4 vCPUs (AMD EPYC).", "r²SCAN+rVV10 single point, 2 runs (16 atoms): 8 s (4×4×4 k-mesh, light settings) and 12 s (3×3×3 k-mesh, spin-polarised) on 4 vCPUs (AMD EPYC).", "r²SCAN+rVV10 single point (16 atoms, 4×4×4 k-mesh, spin-polarised, light settings): 10 s on 16 vCPUs (AMD EPYC).", "r²SCAN+rVV10 relaxation, 2 runs (16 atoms): 15 s (75 k-points, 6 steps) and 22 s (200 k-points, 4 steps) on 16 vCPUs.", "r²SCAN+rVV10 single point with band energies (16 atoms, 5×5×5 k-mesh, bands at 80 k-points): 19 s on 16 vCPUs (AMD EPYC).", "r²SCAN+rVV10 single point with density of states (16 atoms, 4×4×4 k-mesh, 8×8×8 k-mesh for the density of states): 20 s on 16 vCPUs (AMD EPYC).", "r²SCAN+rVV10+SOC single point with density of states (16 atoms, 4×4×4 k-mesh, 8×8×8 k-mesh for the density of states): 50 s on 16 vCPUs (AMD EPYC).", "Together these used 39 vCPU-minutes."]}}